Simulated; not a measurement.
{"formula": "Ca8Cu3In4N5", "space_group": "Immm", "property": "optical response and colour of a metal", "method": {"name": "r²SCAN", "program": "dft", "known_error": "In our tests on 21 metals, its reflectance near 633 nm missed the measured one by 4 percentage points in the median, but by 19 to 28 in copper, TiN and AuAl₂, and in an earlier test by 38 in VN."}, "notes": ["The spectrum is that of independent particles, without local fields or spin–orbit coupling. The free electrons' damping isn't calculated, but taken as 0.1 eV. The transitions between bands are smeared by 0.1 eV, and their lifetimes, which would smooth peaks and dips, are left out.", "A reflectance is a flat surface's at normal incidence, and the colour is that of its mirror reflection in daylight. They and ε are means over polarisations. The film is free-standing and has that mean ε, and the sunlight is AM1.5G. The sphere is far smaller than the wavelength, and a value for a range is a mean over photon energy. The dip is the lowest clear local minimum from 390 to 750 nm, and its place is only rough.", "The lowest plasmon is taken as the first energy at which ε₁ rises through zero with an ε₂ under 2, or under 5 if that zero is sharp. The strongest peak of energy loss can lie far higher."], "caution": "Some of these results are doubtful; see the notes after them.", "structure": {"cell": {"a": 3.618, "b": 12.151, "c": 17.74}, "sites": [["Ca", "8l", 0, 0.3467, 0.2126], ["Ca", "8l", 0, 0.3527, 0.4003], ["Cu", "2a", 0, 0, 0], ["Cu", "4i", 0, 0, 0.194], ["In", "4g", 0, 0.3378, 0], ["In", "4i", 0, 0, 0.4113], ["N", "2b", 0, 0.5, 0.5], ["N", "8l", 0, 0.154, 0.1941]], "relaxed_in": "r²SCAN", "starting_structure": "a calculated one from the Open Quantum Materials Database"}, "values": {"unscreened_plasma_energy_of_free_electrons_eV": 2.7, "least_unscreened_plasma_energy_over_polarisations_eV": 0.78, "polarisation_of_plasmon_and_onset": "along a", "lowest_plasmon_eV": 0.93, "interband_onset_eV": null, "width_of_clear_window_above_plasmon_eV": 0.0, "reflectance_percent": {"450 nm": 48, "550 nm": 47, "633 nm": 47, "650 nm": 49}, "permittivity_at_633_nm": {"ε1": 7.6, "ε2": 15}, "dip_in_reflectance": {"wavelength_nm": 510, "reflectance_percent": 44}, "interband_ε2": {"0.5 eV": 1.6, "0.75 eV": 2.1, "1 eV": 2.6, "1.25 eV": 9.7, "1.5 eV": 15, "2 eV": 14, "3 eV": 13, "5 eV": 4.3}, "colour_CIELAB": {"L*": 74, "a*": 2, "b*": -1, "C*": 2}, "sunlight_absorbed_by_an_opaque_piece_percent": 54, "daylight_through_a_10_nm_film_percent": 30, "width_of_hyperbolic_range_eV": 0.58, "absorption_of_a_small_sphere_in_water_um2_per_um3": {"400 to 700 nm": 15, "700 to 1350 nm": 3.1}, "mean_interband_ε2_from_800_to_2500_nm": 6.4}, "ground_state": {"method": "r²SCAN", "program": "dft", "energy_above_hull_meV_per_atom": 0, "magnetic_order": "none"}, "notes_on_the_results": {"notes": ["The free electrons' plasma energy is 2.70 eV (4.5 along a, 0.8 along b and 0.9 along c). The plasmon is given for light polarised along a, where the crystal conducts best. With the transitions between bands, the lowest plasmon lies at 0.93 eV, where that polarisation's ε₁ rises through zero and ε₂, with the free electrons' part, is 4.3. With such a loss a zero counts only if its width is under a fifth of its energy, and this one's width is 0.10 eV, which depends on the assumed damping. By axis, the lowest plasmons are: 0.93 eV along a, none under 8 eV (a zero at 0.17 eV is too damped) along b and none under 8 eV (a zero at 0.22 eV is too damped) along c.", "Up to 8 eV, the mean ε₂ of the transitions between bands has local peaks of 2.7 at 0.6 eV and 16 at 1.5 eV. For light polarised along a, the ε₂ of the transitions between bands is already over 1 at 0.3 eV, the lowest energy that is looked at, so no onset is given. But it falls under 1 higher up. Counting only energies below 5 eV, it stays there longest from 0.34 eV, and that stretch ends at 0.57 eV. It is over 1 at the plasmon, so no clear window, in which it would stay under 1, opens there.", "At 633 nm, by axis, ε is −4.5 + 13i along a, 20 + 20i along b and 6.8 + 11i along c. Depending on the polarisation, it reflects 55% along a, 50% along b and 38% along c, a contrast of 17 points.", "Between 0.5 and 5 eV, a small sphere of it in water absorbs with its most prominent peak at 0.89 eV, where its cross-section for each volume is 7.9 μm² per μm³ and ε is −3.8 + 4.2i for the polarisation that absorbs most. By 5 eV that cross-section has risen further, to 104. The sphere's plasmon needs ε₁ near −3.5 and a small ε₂.", "From 0.3 eV, the lowest energy that is looked at, to 0.88 eV the crystal is hyperbolic: ε₁ is negative for one polarisation and positive for another, and in both larger in size than ε₂. The loss matters least at 0.52 eV, where ε is −57 + 15i along a, 15 + 2.0i along b and 13 + 3.7i along c. Its upper end is set by the negative ε₁, and just beyond it ε is −3.8 + 4.2i along a.", "Its free electrons move almost only along one direction. Such a metal often opens a gap by a Peierls distortion, which needs a larger cell or less symmetry than the relaxation allows."]}, "run_times": {"this_property": ["r²SCAN single point with independent-particle optics (20 atoms, 160 k-points, 80-point k-mesh for the optics, 260 bands, k·p interpolation between the k-points): 1.8 min on 16 vCPUs (AMD EPYC)."]}}